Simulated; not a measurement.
{"material": "Rh(111) on BN(110) (zinc blende structure)", "family": "metal films on covalent crystals", "design": {"metal": "Rh(111)", "substrate": "cBN(110)"}, "interface": "Rh(111) on BN(110) (zinc blende structure)", "metal_structure": "fcc", "model": "A clean film on a clean face, at 0 K. It is strained to a common cell with at least six of its atoms to a layer, and never to a smaller one or a multiple of that, even where the two lattices match, so it usually meets the face at many different sites. The work of adhesion is the work to part them, or twice the metal's surface energy if that is less. The contact angle follows from it by the Young–Dupré equation.", "method": "r²SCAN+rVV10 with PAW at 450 eV, in the DFT code. The learned potential PET-MAD searched for the face's reconstruction and the film's placing, and DFT relaxed the lowest that it found, with the ceramic's lower half held and the film's outer layers rigid. There is no dipole correction. Each material's crystal and surface energy, and an insulator's band edges, were calculated once beforehand, and aren't among this design's timed runs.", "check_against_measurements": {"summary": "This method failed its check. The work of adhesion was compared with published wetting, mostly read at second hand. Nearly all is of liquid drops, whose works were divided by 0.78, the median ratio of the liquids' measured tensions to the calculated surface energies. On 27 pairs, changes were 0.65 J/m² off, where 0.45 was allowed and predicting none gives 0.61, and the values were 0.7 J/m² too high on average, perhaps because the measured faces were oxidised. Changes of metal on one crystal were 0.44 off, against 0.70, and changes of crystal 0.92, against 0.36. The angle was not scored, and the height and the barrier are unchecked. Only six of the listed crystals were compared, and no film of Sb, Bi or a compound.", "properties": {}}, "known_limit": "The work to part is the strained film's, while the metal's surface energy is the unstrained one. The contact angle, the cap on the work of adhesion and any interface energy therefore mix the two, and may be biased where the strain changes the film's area by over 5%, as it does in this cell. The size of that bias wasn't calculated.", "work_of_adhesion_J_per_m2": 2.0, "work_to_part_J_per_m2": 2.0, "work_to_part_before_sides_relax_J_per_m2": 3.09, "work_to_part_by_PET_MAD_J_per_m2": 1.36, "given_back_as_sides_relax_J_per_m2": {"film": 0.17, "ceramic": 0.93}, "contact_angle_degrees": 105, "metal_surface_energy_J_per_m2": 2.67, "ceramic_surface_energy_mean_of_both_faces_J_per_m2": 3.31, "first_layer_above_highest_ceramic_atom_angstrom": 1.98, "first_layer_to_nearest_ceramic_atom": {"Rh–B": {"least_angstrom": 2.18, "mean_angstrom": 2.41, "film_atoms": 11, "film_atoms_near_the_least": 8, "near_means_within_angstrom": 0.35}, "Rh–N": {"least_angstrom": 2.08, "mean_angstrom": 2.35, "film_atoms": 11, "film_atoms_near_the_least": 7, "near_means_within_angstrom": 0.35}}, "in_the_top_angstrom_of_a_cell_of_the_bare_face": "1 N and 1 B", "area_angstrom2": 64.4, "film_principal_strains": [0.0022, -0.0601], "angle_as_laid_between_film_shortest_in_plane_bond_and_face_shortest_repeat_degrees": 23.0, "k_mesh": [6, 2, 1], "electron_barrier_with_HSE06_edges_eV": 3.28, "ceramic_HSE06_gap_on_its_mesh_eV": 5.8, "barrier_range_over_the_middle_atoms_eV": 0.28, "barrier_definition": "The bulk's HSE06 conduction edge, lined up on the electrostatic potential at the slab's middle atoms, less the slab's r²SCAN+rVV10 Fermi level. The range is the span of those atoms' line-ups. That span is between single sites of a thin, relaxed slab, and isn't the mean's error. In 173 test designs the innermost atoms alone moved the mean by at most about 0.25 eV.", "bulk_HSE06_and_r2SCAN_edges_seconds_on_16_CPUs": 7, "structure_relaxed_by_PET_MAD": {"cell_angstrom": [[2.55, 3.607, 0.0], [-12.751, 7.213, 0.0], [0.0, 0.0, 27.293]], "elements": ["B", "B", "B", "B", "B", "B", "B", "N", "N", "N", "N", "N", "N", "N", "B", "B", "B", "B", "B", "B", "B", "N", "N", "N", "N", "N", "N", "N", "B", "B", "B", "B", "B", "B", "B", "N", "N", "N", "N", "N", "N", "N", "B", "B", "B", "B", "B", "B", "B", "N", "N", "N", "N", "N", "N", "N", "B", "B", "B", "B", "B", "B", "B", "N", "N", "N", "N", "N", "N", "N", "B", "B", "B", "B", "B", "B", "B", "N", "N", "N", "N", "N", "N", "N", "B", "B", "B", "B", "B", "B", "B", "N", "N", "N", "N", "N", "N", "N", "Rh", "Rh", "Rh", "Rh", "Rh", "Rh", "Rh", "Rh", "Rh", "Rh", "Rh", "Rh", "Rh", "Rh", "Rh", "Rh", "Rh", "Rh", "Rh", "Rh", "Rh", "Rh", "Rh", "Rh", "Rh", "Rh", "Rh", "Rh", "Rh", "Rh", "Rh", "Rh", "Rh", "Rh", "Rh", "Rh", "Rh", "Rh", "Rh", "Rh", "Rh", "Rh", "Rh", "Rh"], "positions_angstrom": [[-8.925, 8.829, 5.712], [-8.925, 5.222, 5.712], [-3.825, 5.222, 5.712], [-6.375, 5.222, 5.712], [-1.275, 5.222, 5.712], [-11.476, 8.829, 5.712], [-1.275, 1.615, 5.712], [-10.201, 8.166, 5.5], [-7.65, 8.166, 5.5], [-5.1, 4.559, 5.5], [-7.65, 4.559, 5.5], [-2.55, 4.559, 5.5], [0.0, 0.953, 5.5], [0.0, 4.559, 5.5], [-10.201, 7.201, 6.72], [-7.651, 7.201, 6.72], [-5.1, 3.594, 6.72], [-5.1, 7.201, 6.72], [-2.55, 3.594, 6.72], [-10.201, 10.807, 6.72], [0.0, 3.594, 6.72], [-8.926, 9.931, 6.745], [-8.926, 6.325, 6.745], [-3.825, 6.325, 6.745], [-6.375, 6.325, 6.745], [-3.825, 2.718, 6.745], [1.275, 2.718, 6.745], [-1.275, 2.718, 6.745], [-8.926, 9.006, 8.065], [-8.926, 5.4, 8.065], [-3.825, 5.4, 8.065], [-6.376, 5.4, 8.065], [-1.275, 5.4, 8.065], [-11.476, 9.006, 8.065], [-1.275, 1.793, 8.065], [-10.201, 8.108, 8.053], [-7.651, 8.108, 8.053], [-5.1, 4.502, 8.053], [-7.651, 4.502, 8.053], [-2.55, 4.502, 8.053], [0.0, 0.895, 8.053], [0.0, 4.502, 8.053], [-10.201, 7.213, 9.327], [-7.651, 7.213, 9.327], [-5.101, 3.607, 9.327], [-5.101, 7.213, 9.327], [-2.55, 3.607, 9.327], [0.0, 0.0, 9.327], [-0.0, 3.607, 9.327], [-8.926, 9.918, 9.327], [-8.926, 6.312, 9.327], [-3.826, 6.312, 9.327], [-6.376, 6.312, 9.327], [-3.826, 2.705, 9.327], [1.275, 2.705, 9.327], [-1.275, 2.705, 9.327], [-8.933, 9.002, 10.596], [-8.927, 5.399, 10.608], [-3.821, 5.413, 10.59], [-6.373, 5.414, 10.602], [-1.274, 5.409, 10.588], [-11.479, 9.01, 10.589], [-1.273, 1.802, 10.582], [-10.207, 8.1, 10.607], [-7.657, 8.109, 10.616], [-5.096, 4.516, 10.611], [-7.644, 4.508, 10.614], [-2.552, 4.513, 10.589], [-0.001, 0.9, 10.6], [0.001, 4.514, 10.598], [-10.219, 7.176, 11.893], [-7.662, 7.188, 11.91], [-5.08, 3.603, 11.901], [-5.081, 7.208, 11.908], [-2.541, 3.595, 11.844], [-10.216, 10.805, 11.889], [-0.003, 3.609, 11.881], [-8.954, 9.917, 11.907], [-8.931, 6.301, 11.919], [-3.794, 6.332, 11.904], [-6.37, 6.34, 11.894], [-3.82, 2.721, 11.882], [1.27, 2.731, 11.884], [-1.278, 2.738, 11.853], [-8.964, 8.896, 13.057], [-8.914, 5.299, 13.124], [-3.785, 5.296, 13.018], [-6.356, 5.378, 13.105], [-1.27, 5.342, 13.068], [-11.511, 8.942, 13.024], [-1.298, 1.768, 13.027], [-10.268, 8.117, 13.106], [-7.683, 8.141, 13.125], [-5.064, 4.582, 13.096], [-7.601, 4.524, 13.133], [-2.515, 4.495, 13.078], [-0.034, 0.988, 13.041], [0.003, 4.561, 13.095], [-8.0, 13.463, 15.251], [-8.195, 10.848, 14.996], [-10.142, 15.055, 15.182], [-10.32, 12.442, 14.998], [-14.748, 13.093, 15.2], [-12.487, 14.138, 14.832], [-16.999, 14.734, 15.163], [-14.612, 15.692, 15.094], [-18.95, 16.471, 15.279], [-16.637, 17.263, 15.06], [-18.616, 19.022, 15.14], [-9.778, 11.13, 17.417], [-7.446, 12.092, 17.389], [-11.878, 12.771, 17.301], [-9.557, 13.734, 17.37], [-13.967, 14.376, 17.379], [-11.642, 15.362, 17.42], [-16.065, 16.019, 17.399], [-13.755, 17.002, 17.353], [-18.128, 17.676, 17.466], [-18.373, 15.037, 17.445], [-20.46, 16.716, 17.392], [-8.944, 12.34, 19.606], [-9.176, 9.717, 19.606], [-11.031, 13.979, 19.606], [-11.263, 11.356, 19.606], [-13.117, 15.618, 19.606], [-13.349, 12.996, 19.606], [-15.204, 17.258, 19.606], [-15.436, 14.635, 19.606], [-17.291, 18.897, 19.606], [-17.522, 16.274, 19.606], [-19.609, 17.914, 19.606], [-8.094, 13.542, 21.793], [-8.326, 10.919, 21.793], [-10.181, 15.181, 21.793], [-10.413, 12.558, 21.793], [-14.818, 13.214, 21.793], [-12.499, 14.198, 21.793], [-16.904, 14.854, 21.793], [-14.586, 15.837, 21.793], [-18.991, 16.493, 21.793], [-16.672, 17.476, 21.793], [-18.759, 19.116, 21.793]]}, "structure_relaxed_by_DFT": {"cell_angstrom": [[2.55, 3.607, 0.0], [-12.751, 7.213, 0.0], [0.0, 0.0, 27.293]], "elements": ["B", "B", "B", "B", "B", "B", "B", "N", "N", "N", "N", "N", "N", "N", "B", "B", "B", "B", "B", "B", "B", "N", "N", "N", "N", "N", "N", "N", "B", "B", "B", "B", "B", "B", "B", "N", "N", "N", "N", "N", "N", "N", "B", "B", "B", "B", "B", "B", "B", "N", "N", "N", "N", "N", "N", "N", "B", "B", "B", "B", "B", "B", "B", "N", "N", "N", "N", "N", "N", "N", "B", "B", "B", "B", "B", "B", "B", "N", "N", "N", "N", "N", "N", "N", "B", "B", "B", "B", "B", "B", "B", "N", "N", "N", "N", "N", "N", "N", "Rh", "Rh", "Rh", "Rh", "Rh", "Rh", "Rh", "Rh", "Rh", "Rh", "Rh", "Rh", "Rh", "Rh", "Rh", "Rh", "Rh", "Rh", "Rh", "Rh", "Rh", "Rh", "Rh", "Rh", "Rh", "Rh", "Rh", "Rh", "Rh", "Rh", "Rh", "Rh", "Rh", "Rh", "Rh", "Rh", "Rh", "Rh", "Rh", "Rh", "Rh", "Rh", "Rh", "Rh"], "positions_angstrom": [[-8.925, 8.829, 5.712], [-8.925, 5.222, 5.712], [-3.825, 5.222, 5.712], [-6.375, 5.222, 5.712], [-1.275, 5.222, 5.712], [-11.476, 8.829, 5.712], [-1.275, 1.615, 5.712], [-10.201, 8.166, 5.5], [-7.65, 8.166, 5.5], [-5.1, 4.559, 5.5], [-7.65, 4.559, 5.5], [-2.55, 4.559, 5.5], [0.0, 0.953, 5.5], [0.0, 4.559, 5.5], [-10.201, 7.201, 6.72], [-7.651, 7.201, 6.72], [-5.1, 3.594, 6.72], [-5.1, 7.201, 6.72], [-2.55, 3.594, 6.72], [-10.201, 10.807, 6.72], [0.0, 3.594, 6.72], [-8.926, 9.931, 6.745], [-8.926, 6.325, 6.745], [-3.825, 6.325, 6.745], [-6.375, 6.325, 6.745], [-3.825, 2.718, 6.745], [1.275, 2.718, 6.745], [-1.275, 2.718, 6.745], [-8.926, 9.006, 8.065], [-8.926, 5.4, 8.065], [-3.825, 5.4, 8.065], [-6.376, 5.4, 8.065], [-1.275, 5.4, 8.065], [-11.476, 9.006, 8.065], [-1.275, 1.793, 8.065], [-10.201, 8.108, 8.053], [-7.651, 8.108, 8.053], [-5.1, 4.502, 8.053], [-7.651, 4.502, 8.053], [-2.55, 4.502, 8.053], [0.0, 0.895, 8.053], [0.0, 4.502, 8.053], [-10.201, 7.213, 9.327], [-7.651, 7.213, 9.327], [-5.101, 3.607, 9.327], [-5.101, 7.213, 9.327], [-2.55, 3.607, 9.327], [0.0, 0.0, 9.327], [0.0, 3.607, 9.327], [-8.926, 9.918, 9.327], [-8.926, 6.312, 9.327], [-3.826, 6.312, 9.327], [-6.376, 6.312, 9.327], [-3.826, 2.705, 9.327], [1.275, 2.705, 9.327], [-1.275, 2.705, 9.327], [-8.933, 9.0, 10.603], [-8.926, 5.396, 10.615], [-3.821, 5.406, 10.596], [-6.374, 5.409, 10.609], [-1.276, 5.405, 10.599], [-11.477, 9.007, 10.6], [-1.271, 1.798, 10.591], [-10.207, 8.101, 10.605], [-7.657, 8.108, 10.612], [-5.096, 4.512, 10.608], [-7.645, 4.505, 10.608], [-2.551, 4.507, 10.59], [0.001, 0.899, 10.604], [0.002, 4.51, 10.599], [-10.216, 7.169, 11.895], [-7.662, 7.183, 11.911], [-5.083, 3.596, 11.906], [-5.086, 7.2, 11.906], [-2.543, 3.585, 11.856], [-10.211, 10.803, 11.901], [-0.001, 3.601, 11.889], [-8.952, 9.914, 11.9], [-8.93, 6.299, 11.909], [-3.798, 6.327, 11.897], [-6.371, 6.333, 11.889], [-3.824, 2.712, 11.883], [1.274, 2.727, 11.889], [-1.274, 2.728, 11.858], [-8.957, 8.905, 13.064], [-8.918, 5.31, 13.126], [-3.79, 5.304, 13.026], [-6.361, 5.377, 13.102], [-1.27, 5.344, 13.089], [-11.491, 8.952, 13.057], [-1.294, 1.761, 13.028], [-10.254, 8.107, 13.097], [-7.678, 8.143, 13.114], [-5.068, 4.581, 13.093], [-7.61, 4.523, 13.118], [-2.521, 4.492, 13.075], [-0.024, 0.991, 13.067], [0.004, 4.557, 13.091], [-8.06, 13.496, 15.189], [-8.226, 10.863, 15.002], [-10.168, 15.094, 15.162], [-10.359, 12.466, 15.034], [-14.772, 13.121, 15.202], [-12.52, 14.172, 14.866], [-16.994, 14.768, 15.127], [-14.618, 15.724, 15.094], [-18.968, 16.474, 15.274], [-16.651, 17.317, 15.064], [-18.648, 19.043, 15.123], [-9.774, 11.114, 17.373], [-7.452, 12.104, 17.351], [-11.88, 12.779, 17.287], [-9.546, 13.73, 17.34], [-13.964, 14.37, 17.366], [-11.645, 15.37, 17.388], [-16.07, 16.034, 17.364], [-13.747, 17.004, 17.332], [-18.13, 17.674, 17.421], [-18.372, 15.04, 17.414], [-20.454, 16.708, 17.364], [-8.949, 12.351, 19.577], [-9.18, 9.728, 19.577], [-11.035, 13.99, 19.577], [-11.267, 11.367, 19.577], [-13.122, 15.63, 19.577], [-13.354, 13.006, 19.577], [-15.208, 17.269, 19.577], [-15.44, 14.646, 19.577], [-17.295, 18.908, 19.577], [-17.527, 16.285, 19.577], [-19.614, 17.925, 19.577], [-8.099, 13.553, 21.764], [-8.33, 10.93, 21.764], [-10.185, 15.192, 21.764], [-10.417, 12.569, 21.764], [-14.822, 13.225, 21.764], [-12.504, 14.209, 21.764], [-16.909, 14.864, 21.764], [-14.59, 15.848, 21.764], [-18.995, 16.504, 21.764], [-16.677, 17.488, 21.764], [-18.764, 19.127, 21.764]]}, "run_times": ["search of a film's placings with PET-MAD (142 atoms): 87 s on 16 vCPUs (Intel Xeon).", "r²SCAN+rVV10 relaxation of a slab, 5 runs (44 to 142 atoms): 87 to 812 s each on 16 vCPUs (AMD EPYC, Intel Xeon).", "r²SCAN+rVV10 levels of a slab (142 atoms): 107 s on 16 vCPUs (Intel Xeon)."]}